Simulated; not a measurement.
{"formula": "Ag5Zn2Al2", "space_group": "P-1", "property": "plasma frequency and Fermi velocity", "method": {"name": "r²SCAN", "program": "The DFT code and BoltzTraP2 26.3.1", "known_error": "In our tests on 28 metals, its plasma frequencies missed the measured ones by 13% in the median and were mostly too high, most of all in the magnets Fe and FeSn, at 1.7 and 2.6 times the measured."}, "notes": ["BoltzTraP2 interpolated the bands from 13231 irreducible k-points. The sums over the Fermi surface are at 300 K, without spin–orbit coupling. The plasma frequency is Drude's, unscreened. All electrons are taken to have one mean free path λ, which isn't calculated. Correlations that make electrons heavier are left out."], "structure": {"cell": {"a": 4.834, "b": 5.059, "c": 6.704, "alpha": 72.07, "beta": 70.94, "gamma": 85.61}, "sites": [["Ag", "1a", 0, 0, 0], ["Ag", "2i", 0.1859, 0.5912, 0.7723], ["Ag", "2i", 0.2534, 0.6642, 0.3137], ["Zn", "2i", 0.3011, 0.1558, 0.5696], ["Al", "2i", 0.3916, 0.214, 0.1249]], "relaxed_in": "r²SCAN", "starting_structure": "a calculated one from the Alexandria database"}, "values": {"plasma_frequency_eV": 6.64, "rms_fermi_velocity_1e5_m_per_s": 10.8, "resistivity_times_mean_free_path_1e-16_ohm_m2": 12.5, "lowest_plasma_frequency_eV": 6.36, "highest_plasma_frequency_eV": 6.91, "resistivity_times_mean_free_path_along_best_axis_1e-16_ohm_m2": 11.8, "resistivity_times_mean_free_path_along_worst_axis_1e-16_ohm_m2": 13.0}, "ground_state": {"method": "r²SCAN", "program": "dft", "energy_above_hull_meV_per_atom": 44, "magnetic_order": "none"}, "notes_on_the_results": {"notes": ["The plasma frequency is 6.91 eV at 22° from [1−11], 6.63 at 24° from [11−1] and 6.36 at 14° from [111], with a root mean square of 6.64. On their own k-mesh, these sums have 0.24 states per eV and atom at the Fermi level.", "The resistivity times λ is 11.8 × 10⁻¹⁶ Ω m² at 17° from [1−11], 12.8 at 18° from [10−1] and 13.0 at 19° from [111], with a harmonic mean of 12.5."]}, "run_times": {"this_property": ["r²SCAN single point with band energies, 26 runs (9 atoms, 330 k-points): from 13 s (bands at 281 k-points) to 28 s (bands at 1,102 k-points) on 16 vCPUs, summing to 9.9 min.", "BoltzTraP2, band interpolation and Boltzmann transport, 3 runs (9 atoms): from 11 s (5 bands, 281 irreducible k-points) to 26 s (6 bands, 2,101 irreducible k-points) on 4 vCPUs (Intel Xeon), summing to 48 s.", "BoltzTraP2, band interpolation and Boltzmann transport, 2 runs (9 atoms, 6 bands): 91 s (6,122 irreducible k-points) and 9.1 min (13,231 irreducible k-points) on 32 vCPUs.", "Together these used 8.3 vCPU-hours."]}}